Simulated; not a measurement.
{"formula": "CeCr(BO3)2", "space_group": "R-3", "property": "phonon spectrum", "method": {"name": "harmonic phonons by finite displacements in r²SCAN+U", "program": "The DFT code for the forces and phonopy 4.13 for the interpolation, with our own scripts for the force constants and sums", "known_error": "In our tests of r²SCAN on magnetic insulators, mostly with a U, the highest optical frequency at Γ, without any longitudinal shift, was typically 1% from the measured one and at worst 35% (17 crystals), and the entropy, which lacks the spins' part, up to 22% too low (4)."}, "notes": ["The force constants are from frozen waves at 4 distinct wavevectors, on a superlattice that is at least 9 Å across.", "The LO–TO splitting is from Born charges and ε∞ found by perturbation theory with PBEsol+U, on the crystal as relaxed in PBEsol+U, with a U of 4 eV on Ce and 2.8 eV on Cr, so the longitudinal modes and the highest frequency are less sure than the rest.", "The optical frequencies at Γ are without the shift of the longitudinal modes.", "On a superlattice under 10 Å across the displacements may be off by 5% or more, since it has few of the long waves on which they rest.", "The sums over the modes are given whether or not the crystal survives to each temperature, and leave out anharmonicity, thermal expansion and the spins' part.", "An instability between the calculated wavevectors could be missed, as could a weak one to a uniform strain.", "The Debye temperature is that of a Debye spectrum with the same mean frequency, and can lie far from the usual one, which rests on the sound waves.", "The dispersion's lines are in the reciprocal axes of the conventional cell, and run from Γ up to the wave that doubles the primitive cell. A point with * is interpolated, which is least sure for the lowest branches, and can make a real mode imaginary. At ζ = 0 the longitudinal modes have their shift for that direction. On a superlattice under 10 Å across, a low mode with * can be off by half or more, as one was in our test of HfVGe.", "Wavevectors q are in the reciprocal axes of the conventional cell.", "The remaining notes are on the crystal's structure and ground state.", "In our tests on oxides, the gap in r²SCAN with a U missed measured ones by 0.5 eV on average, and was about as often too wide as too narrow.", "r²SCAN+U can choose the wrong magnetic order, or give one to a crystal that really has none."], "values": {"has_imaginary_modes": false, "highest_frequency_cm-1": 1357, "optical_frequencies_at_gamma_cm-1": [110, 110, 149, 206, 206, 250, 250, 258, 301, 387, 387, 399, 410, 410, 453, 632, 632, 638, 638, 731, 753, 953, 956, 1222, 1222, 1250, 1250], "highest_longitudinal_frequency_at_gamma_cm-1": 1357, "frequencies_at_zone_boundary_cm-1": {"q = (0, 1/2, 1)": [47, 84, 106, 143, 164, 202, 202, 233, 261, 274, 302, 327, 366, 375, 382, 391, 412, 424, 623, 623, 643, 659, 738, 743, 953, 956, 1244, 1247, 1252, 1348], "q = (1/2, 0, 1/2)": [70, 97, 112, 113, 169, 201, 225, 247, 254, 263, 296, 325, 347, 363, 390, 404, 407, 425, 614, 632, 639, 670, 737, 741, 952, 956, 1245, 1246, 1277, 1333], "q = (0, 0, 3/2)": [74, 74, 100, 100, 155, 178, 179, 179, 229, 289, 289, 307, 356, 356, 422, 422, 449, 471, 633, 633, 638, 638, 762, 786, 954, 957, 1231, 1231, 1240, 1240]}, "dispersion_cm-1": {"(ζ, 0, 0)": {"ζ = 0": [0, 0, 0, 110, 149, 150, 206, 206, 250, 251, 258, 301, 387, 387, 399, 410, 453, 489, 632, 638, 638, 642, 731, 753, 953, 956, 1222, 1250, 1250, 1357], "ζ = 3/4*": [62, 87, 101, 130, 151, 187, 198, 223, 238, 268, 293, 313, 366, 375, 401, 416, 431, 437, 622, 634, 641, 648, 746, 756, 951, 954, 1238, 1245, 1266, 1296], "ζ = 3/2": [47, 84, 106, 143, 164, 202, 202, 233, 261, 274, 302, 327, 366, 375, 382, 391, 412, 424, 623, 623, 643, 659, 738, 743, 953, 956, 1244, 1247, 1252, 1348]}, "(ζ, ζ, 0)": {"ζ = 0": [0, 0, 0, 110, 149, 150, 206, 206, 250, 251, 258, 301, 387, 387, 399, 410, 453, 489, 632, 638, 638, 642, 731, 753, 953, 956, 1222, 1250, 1250, 1357], "ζ = 1/3*": [81, 87, 109, 142, 178, 187, 240, 258, 267, 275, 284, 289, 358, 371, 389, 400, 405, 410, 622, 626, 645, 659, 739, 739, 954, 955, 1243, 1252, 1283, 1327], "ζ = 1/2": [47, 84, 106, 143, 164, 202, 202, 233, 261, 274, 302, 327, 366, 375, 382, 391, 412, 424, 623, 623, 643, 659, 738, 743, 953, 956, 1244, 1247, 1252, 1348]}, "(0, 0, ζ)": {"ζ = 0": [0, 0, 0, 110, 110, 196, 206, 206, 250, 250, 258, 310, 387, 387, 410, 410, 453, 470, 632, 632, 638, 638, 753, 786, 954, 956, 1222, 1222, 1250, 1250], "ζ = 3/4*": [49, 49, 93, 106, 106, 191, 191, 194, 246, 270, 270, 308, 371, 371, 418, 418, 451, 471, 632, 632, 638, 638, 757, 786, 954, 957, 1225, 1225, 1246, 1246], "ζ = 3/2": [74, 74, 100, 100, 155, 178, 179, 179, 229, 289, 289, 307, 356, 356, 422, 422, 449, 471, 633, 633, 638, 638, 762, 786, 954, 957, 1231, 1231, 1240, 1240]}}, "density_of_states": {"bin_width_cm-1": 100, "percent_of_modes": [7, 13, 17, 13, 10, 0, 13, 7, 0, 7, 0, 0, 10, 3]}, "mean_frequency_cm-1": 524, "mean_frequency_by_element_cm-1": {"Ce": 116, "Cr": 320, "B": 896, "O": 501}, "debye_temperature_of_the_mean_frequency_K": 1004, "widest_gap_cm-1": 263, "branch_groups": [{"branches": 12, "range_cm-1": [0, 327], "kinetic_energy_percent": {"O": 56, "Ce": 24, "Cr": 14}}, {"branches": 6, "range_cm-1": [347, 489], "kinetic_energy_percent": {"O": 68, "Cr": 20, "B": 11}}, {"branches": 4, "range_cm-1": [614, 670], "kinetic_energy_percent": {"O": 90}}, {"branches": 2, "range_cm-1": [731, 786], "kinetic_energy_percent": {"B": 70, "O": 29}}, {"branches": 2, "range_cm-1": [950, 959], "kinetic_energy_percent": {"O": 99}}, {"branches": 4, "range_cm-1": [1222, 1357], "kinetic_energy_percent": {"B": 73, "O": 27}}], "zero_point_energy_meV_per_atom": 97.4, "vibrational_free_energy_meV_per_atom": {"50 K": 97, "100 K": 96, "200 K": 89, "298 K": 75, "600 K": 4, "1000 K": -140}, "vibrational_entropy_J_per_K_mol_atoms": {"50 K": 1.1, "100 K": 3.9, "200 K": 10.2, "298 K": 15.7, "600 K": 28.8, "1000 K": 40.2}, "isochoric_heat_capacity_J_per_K_mol_atoms": {"50 K": 2.3, "100 K": 6.2, "200 K": 12.1, "298 K": 15.8, "600 K": 21.1, "1000 K": 23.3}, "isochoric_specific_heat_at_298_K_J_per_g_K": 0.509, "mean_on_site_force_constant_N_per_m": {"Ce": 161, "Cr": 372, "B": 613, "O": 329}, "rms_displacement_along_one_axis_at_298_K_Å": {"Ce": 0.082, "Cr": 0.063, "B": 0.074, "O": 0.088}, "rms_displacement_along_one_axis_at_0_K_Å": {"Ce": 0.036, "Cr": 0.036, "B": 0.052, "O": 0.057}, "rms_displacement_by_axis_at_298_K_Å": {"Ce": {"c": 0.072, "perpendicular to c": 0.087}, "Cr": {"c": 0.068, "perpendicular to c": 0.059}, "B": {"c": 0.08, "perpendicular to c": 0.07}, "O": {"c": 0.101, "perpendicular to c": 0.081}}}, "structure": {"cell": {"a": 4.851, "c": 16.059}, "sites": [["Ce", "3a", 0, 0, 0], ["Cr", "3b", 0, 0, 0.5], ["B", "6c", 0, 0, 0.2362], ["O", "18f", 0.0295, 0.41, 0.9068]], "relaxed_in": "r²SCAN+U (U = 1 eV on Ce and 1 eV on Cr)", "starting_structure": "a calculated one from the Alexandria database"}, "ground_state": {"method": "r²SCAN+U", "program": "dft", "energy_above_hull_meV_per_atom": 7, "magnetic_order": "ferromagnetic"}, "notes_on_the_results": {"notes": ["The zone's boundary is listed only where a wave doubles the cell. The softest mode there has 67% of its kinetic energy on Ce and 21% on O, and moves the atoms mostly perpendicular to c. Ce moves furthest.", "The forces are those of its calculated ferromagnetic order at 0 K."]}, "run_times": {"this_property": ["r²SCAN+U single point (10 atoms, 256 k-points, spin-polarised): 90 s on 4 vCPUs (Intel Xeon).", "r²SCAN+U single point, 50 runs (spin-polarised): from 73 s (10 atoms, 256 k-points) to 5.2 min (20 atoms, 128 k-points) on 16 vCPUs (Intel Xeon), summing to 2.5 h.", "PBEsol+U single point, 6 runs (10 atoms, spin-polarised): from 6 s (4×4×4 k-mesh, light settings) to 50 s (98 k-points) on 4 vCPUs (Intel Xeon), summing to 1.9 min.", "PBEsol+U search for the lowest filling of the orbitals, 2 runs (10 atoms, 25 k-points, spin-polarised, light settings): 4 to 32 s each on 4 vCPUs (Intel Xeon).", "PBEsol+U relaxation (10 atoms, 98 k-points, spin-polarised, 6 steps): 54 s on 4 vCPUs (Intel Xeon).", "PBEsol+U single point with band energies (10 atoms, 432 k-points, bands at 139 k-points, spin-polarised): 11 s on 16 vCPUs (Intel Xeon).", "PBEsol+U single point with band energies, 2 runs (10 atoms, 432 k-points, spin-polarised): 21 s (bands at 43 k-points) and 21 s (bands at 38 k-points) on 4 vCPUs (Intel Xeon).", "PBEsol+U DFPT permittivity and Born charges with their ground state (10 atoms, 196 k-points, 256-point k-mesh for the field's response in a reduced basis, 720-point k-mesh for the sum of the electric susceptibility, spin-polarised): 2.7 min on 16 vCPUs (Intel Xeon).", "phonopy, phonon spectrum and thermal properties from given force constants (10 atoms): 4 s on 4 vCPUs (AMD EPYC).", "phonopy, phonon density of states from given force constants (10 atoms): 3 s on 4 vCPUs (AMD EPYC).", "phonopy, phonon dispersion from given force constants (10 atoms): 1 s on 4 vCPUs (AMD EPYC).", "Together these used 42 vCPU-hours."]}}